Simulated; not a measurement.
{"formula": "K2SnSeS", "space_group": "P2_1/m", "property": "Bader charges", "method": {"name": "r²SCAN+rVV10, with Bader's analysis of the density", "program": "our DFT code", "known_error": "In our tests on over 100 crystals, our DFT code's and VASP's mean charges of an element differed by 0.01 e in the median, and by about 0.3 e at most, in perchlorates, where our DFT code's match a calculation with all the electrons."}, "notes": ["A Bader charge is not an oxidation state: in a salt it's usually smaller, and in an alloy it also counts how the atoms share the space.", "Our own script averages the atoms' charges, and gives any maximum of the density on a bond between two like atoms of a non-metal or metalloid to those atoms.", "The values leave out spin–orbit coupling.", "The remaining notes are on the crystal's structure and ground state.", "The gap in r²SCAN+rVV10 is typically 20 to 30% too narrow, by our tests."], "values": {"mean_charges_e": {"K": 0.8, "Sn": 0.66, "Se": -1.01, "S": -1.25}, "mean_basin_volumes_Å3": {"K": 23.0, "Sn": 36.2, "Se": 42.9, "S": 37.9}}, "structure": {"cell": {"a": 7.021, "b": 4.147, "c": 11.632, "beta": 103.78}, "sites": [["K", "2e", 0.1871, 0.25, 0.378], ["K", "2e", 0.7781, 0.25, 0.9998], ["Sn", "2e", 0.3385, 0.25, 0.7651], ["Se", "2e", 0.6987, 0.25, 0.3892], ["S", "2e", 0.015, 0.25, 0.8134]], "relaxed_in": "r²SCAN+rVV10", "starting_structure": "a calculated one from the Alexandria database"}, "ground_state": {"method": "r²SCAN+rVV10", "program": "our DFT code", "energy_above_hull_meV_per_atom": 86, "magnetic_order": "none"}, "run_times": {"this_property": ["Our DFT code, r²SCAN+rVV10 single point with Bader charges (10 atoms, 120 k-points): 8 s on 16 vCPUs (Intel Xeon)."]}}